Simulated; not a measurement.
{"formula": "La3Rh3Ga8", "space_group": "C2/m", "property": "plasma frequency and Fermi velocity", "method": {"name": "r²SCAN", "program": "The DFT code and BoltzTraP2 26.3.1", "known_error": "In our tests on 28 metals, its plasma frequencies missed the measured ones by 13% in the median and were mostly too high, most of all in the magnets Fe and FeSn, at 1.7 and 2.6 times the measured."}, "notes": ["BoltzTraP2 interpolated the bands from 1566 irreducible k-points. The sums over the Fermi surface are at 300 K, without spin–orbit coupling. The plasma frequency is Drude's, unscreened. All electrons are taken to have one mean free path λ, which isn't calculated. Correlations that make electrons heavier are left out."], "values": {"plasma_frequency_eV": 2.71, "rms_fermi_velocity_1e5_m_per_s": 4.16, "resistivity_times_mean_free_path_1e-16_ohm_m2": 29.9, "lowest_plasma_frequency_eV": 1.82, "highest_plasma_frequency_eV": 3.62, "resistivity_times_mean_free_path_along_best_axis_1e-16_ohm_m2": 17.2, "resistivity_times_mean_free_path_along_worst_axis_1e-16_ohm_m2": 60.6}, "structure": {"cell": {"a": 16.06, "b": 4.467, "c": 8.839, "beta": 121.91}, "sites": [["La", "2a", 0, 0, 0], ["La", "4i", 0.2892, 0, 0.3102], ["Rh", "2c", 0, 0, 0.5], ["Rh", "4i", 0.3299, 0, 0.9957], ["Ga", "4i", 0.1298, 0, 0.4173], ["Ga", "4i", 0.143, 0, 0.8485], ["Ga", "4i", 0.3522, 0, 0.7328], ["Ga", "4i", 0.4887, 0, 0.3148]], "relaxed_in": "r²SCAN", "starting_structure": "a calculated one from the Alexandria database"}, "ground_state": {"method": "r²SCAN", "program": "dft", "energy_above_hull_meV_per_atom": 77, "magnetic_order": "none"}, "notes_on_the_results": {"notes": ["The plasma frequency is 3.62 eV along b, 2.36 at 19° from [101] and 1.82 at 18° from [10−1], with a root mean square of 2.71. On their own k-mesh, these sums have 0.31 states per eV and atom at the Fermi level.", "The resistivity times λ is 17.2 × 10⁻¹⁶ Ω m² along b, 38.8 at 16° from the normal to the bc plane and 60.6 at 16° from c, with a harmonic mean of 29.9."]}, "run_times": {"this_property": ["r²SCAN single point with band energies, 8 runs (14 atoms, 189 k-points): from 9 s (bands at 85 k-points) to 69 s (bands at 320 k-points) on 16 vCPUs, summing to 4.5 min.", "BoltzTraP2, band interpolation and Boltzmann transport, 4 runs (14 atoms): from 3 s (5 bands, 85 irreducible k-points) to 10 s (6 bands, 1,566 irreducible k-points) on 4 vCPUs, summing to 21 s.", "Together these used 73 vCPU-minutes."]}}